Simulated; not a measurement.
{"material": "amorphous SiO₂/largely crystalline HfO₂ with an oxide layer of 50% Be and 50% Nb, at 10.9×10¹⁴ cations/cm²", "family": "thinner and thicker dipole layers between amorphous silica and largely crystalline hafnia", "design": {"dopant": "Nb", "codopant": "Be", "share": 50, "cations": 12}, "added_cations_1e14_per_cm2": {"Be": 5.44, "Nb": 5.44}, "method": "Learned potentials made this structure. NEP89 quenched the two films, and PET-MAD relaxed them, and then, with every mass set to 25 u, melted the middle of the stack at 5000 K, held it at 3200 K for 4.5 ps, cooled it to 1400 K in 9 ps and then to 100 K, and relaxed it. r²SCAN at 500 eV (PAW, Γ point, dipole correction) then relaxed it for up to 12 steps, towards 0.12 eV/Å. Atoms tagged 0 stayed where the potentials put them, and those tagged 2 moved as one body. The undoped stacks' and crystalline oxides' values were calculated beforehand in the DFT code, with the same PAW files. A threshold shift is the vacuum step of a blank, which is the same stack with a layer of HfO₂, less this stack's. The blank's layer has as many cations as this one. What HSE06 adds to the blank is taken from a blank with eight. No cell was tested for whether bonds still join the silica to the hafnia.", "check_against_measurements": "At this dose the method failed its check. With La, Al and Y, mean shifts from the blank were 0.37 V off, where predicting no shift gives 0.29, though the three came out in the measured order. From the stack with no layer, which wasn't the check's zero, they were 0.20 V off. The measured values were interpolated or scaled from other doses, and the other elements and quantities are unchecked at this one. No measured shift was compared for Be. No measured shift was compared for Nb.", "limits": "There is no silicon channel, gate metal or fixed charge, and the layer was put at the interface by hand. The potentials have no explicit long-range electrostatics. PET-MAD's energies favour large dipoles more than r²SCAN's do, so it probably exaggerates differences between layers. The slab's free faces can set its gap. The melt's height is fixed by an assumed volume for each oxide, which the added thickness mostly repeats.", "note": "This is one small glass. Its step scatters from glass to glass by 0.6 to 1.2 V, depending on the layer, so only the mean of many is a prediction. A state's shares are as the DFT code divides it among the atoms, and another division would give other shares.", "zero_of_the_shifts": "The blank only adds HfO₂ to HfO₂, which should shift nothing, yet its vacuum step lies 0.41 ± 0.05 V from that of the stack with no layer, for an unknown cause. So the zero of these shifts is unsure by about that much, and those from the blank were mostly more negative than the measured ones. This layer's mean shift is negative from the blank and positive from the stack with no layer, so the calculation doesn't show which way it moves a threshold.", "threshold_shift_of_all_cells_V": {"mean": -0.128, "standard_error": 0.07, "cells": 126, "mean_from_the_stack_with_no_layer": 0.292}, "r2SCAN": {"vacuum_step_hafnia_less_silica_eV": -2.444, "slab_gap_eV": 3.156, "highest_filled_state_shares": {"Si": 0.03, "O": 0.95, "Hf": 0.0, "Be": 0.02, "Nb": 0.01}, "lowest_empty_state_shares": {"Si": 0.0, "O": 0.29, "Hf": 0.04, "Be": 0.01, "Nb": 0.67}, "threshold_shift_V": 0.473, "largest_force_left_eV_per_angstrom": 0.066, "dopants": {"Be": {"effective_coordination_number": 3.31, "oxygen_bond_angstrom": 1.584, "share_of_its_oxygens_on_Si": 0.13, "share_of_its_oxygens_on_Hf": 0.6}, "Nb": {"effective_coordination_number": 4.66, "oxygen_bond_angstrom": 1.925, "share_of_its_oxygens_on_Si": 0.12, "share_of_its_oxygens_on_Hf": 0.58}}, "Si_O_Si_bridges": 46, "oxygens_on_one_Si": 4, "O_O_bonds": 0}, "structure_from_the_learned_potentials": {"cell_angstrom": [10.5, 10.5, 30.0], "elements": "Si O Si O O Si Si O Si O O O O Si O Si O O O O Si O Si O O Si Si Si O O O O Si O O Si O O O Si O O O Si O Si O O O O O O O Si Si O O O O O O O Si Si Si O Si O O Si O O O Hf O O O Hf Hf O Hf O O O O O O O O O O Hf O O O Hf O O O Hf O O O O O Hf O O O Hf O Hf O Hf Hf O Hf O O O O O Hf Hf O Hf Hf O O O Hf O Hf Hf O O Hf O O O Hf O Hf Hf O O Be O O O O O Nb O O O Be O O O O O Nb O O O Be Nb Nb Be Nb Be Be O O Nb O", "tags": "000011000110111111111010000111101010110101001101010011001110000000001100122111212212122122211111112122112221221221221211122211112212211221222111111111111111111111111111111111111", "positions_angstrom": [[4.75, 7.036, 8.779], [2.42, 5.132, 6.034], [0.911, 1.338, 6.298], [9.968, 1.146, 5.529], [8.202, 0.358, 12.051], [7.421, 5.738, 9.457], [4.015, 5.354, 6.411], [6.361, 6.863, 8.989], [9.177, 10.267, 5.962], [10.35, 8.25, 10.07], [5.498, 0.654, 11.986], [8.077, 5.046, 8.132], [0.061, 4.079, 10.315], [4.154, 0.557, 11.066], [6.813, 4.48, 10.209], [0.294, 8.375, 11.643], [4.126, 7.231, 10.271], [9.893, 7.344, 12.507], [4.518, 0.703, 9.491], [2.261, 8.692, 9.374], [1.428, 4.608, 9.563], [4.184, 5.686, 8.02], [3.014, 8.309, 10.758], [8.884, 2.545, 8.244], [4.571, 6.675, 5.623], [6.017, 2.934, 6.386], [1.333, 4.062, 6.627], [6.941, 1.232, 11.545], [1.836, 7.834, 11.783], [7.093, 9.155, 14.233], [3.653, 9.587, 11.445], [9.097, 10.41, 7.602], [10.174, 3.78, 11.884], [2.568, 8.235, 5.642], [2.955, 1.616, 11.37], [8.727, 3.839, 7.271], [0.132, 9.927, 12.116], [7.011, 1.203, 9.906], [7.56, 3.459, 6.182], [8.646, 6.338, 12.163], [10.188, 4.301, 6.634], [7.127, 2.726, 12.114], [1.618, 2.688, 5.792], [0.97, 7.788, 8.995], [1.253, 6.193, 9.223], [9.726, 0.684, 11.61], [4.386, 8.223, 7.719], [10.092, 2.181, 12.144], [6.209, 0.022, 7.638], [9.845, 0.733, 10.007], [0.701, 8.116, 7.46], [10.209, 9.089, 5.442], [2.562, 4.254, 10.649], [3.373, 3.187, 11.553], [6.171, 10.5, 6.008], [0.667, 1.459, 7.898], [8.281, 6.541, 10.596], [4.876, 3.229, 11.023], [1.572, 10.436, 15.974], [5.818, 1.536, 5.547], [7.659, 10.104, 5.432], [1.819, 3.884, 8.148], [4.148, 8.184, 6.096], [5.887, 1.155, 8.748], [1.2, 8.951, 6.156], [4.926, 4.071, 5.994], [9.696, 1.158, 8.488], [5.078, 9.391, 5.507], [8.93, 4.74, 12.304], [6.199, 3.967, 11.604], [1.77, 10.483, 6.168], [5.759, 2.565, 7.957], [1.01, 9.957, 18.715], [4.298, 2.501, 24.143], [0.297, 9.504, 22.555], [4.282, 4.893, 20.113], [3.391, 9.468, 17.8], [5.264, 9.277, 20.498], [6.963, 7.751, 23.041], [6.685, 0.747, 20.937], [4.3, 5.999, 24.142], [3.154, 0.751, 24.565], [6.828, 2.201, 18.922], [5.596, 7.749, 24.513], [7.902, 3.196, 15.175], [0.299, 6.003, 22.555], [5.548, 9.503, 22.557], [5.933, 6.898, 18.536], [0.344, 4.25, 24.51], [8.073, 2.501, 22.752], [8.076, 6.001, 22.75], [2.719, 6.104, 20.016], [6.772, 7.857, 20.966], [3.236, 6.545, 18.177], [1.501, 2.342, 18.81], [5.886, 6.056, 20.4], [1.565, 2.602, 15.111], [4.158, 0.461, 20.417], [8.404, 4.251, 24.563], [10.006, 6.164, 20.548], [5.545, 2.502, 22.556], [3.156, 7.752, 24.564], [9.28, 2.256, 19.036], [9.372, 8.091, 19.984], [0.294, 2.5, 22.552], [9.549, 2.5, 24.14], [3.153, 4.252, 24.568], [8.064, 6.037, 19.589], [5.595, 4.25, 24.512], [9.552, 9.5, 24.143], [6.629, 9.628, 19.012], [9.548, 6.0, 24.14], [0.347, 0.752, 24.512], [4.899, 5.704, 17.078], [1.712, 4.251, 23.039], [2.826, 9.502, 22.753], [2.722, 0.765, 18.95], [5.548, 6.0, 22.555], [4.113, 7.456, 16.083], [0.645, 5.938, 18.912], [1.574, 4.41, 20.904], [8.406, 0.753, 24.567], [4.3, 9.501, 24.142], [6.962, 0.751, 23.042], [1.338, 7.616, 20.896], [0.269, 9.468, 20.479], [7.727, 7.957, 18.571], [5.891, 5.084, 12.66], [2.823, 2.502, 22.754], [2.826, 6.0, 22.753], [5.396, 2.329, 20.369], [5.596, 0.753, 24.514], [1.712, 0.75, 23.038], [0.189, 9.394, 16.917], [1.466, 0.775, 20.895], [8.074, 9.501, 22.759], [1.714, 7.751, 23.039], [4.132, 2.41, 18.883], [8.405, 7.748, 24.567], [0.346, 7.752, 24.511], [6.962, 4.251, 23.039], [6.678, 4.101, 20.784], [8.059, 3.933, 19.074], [0.421, 2.669, 20.35], [4.39, 10.14, 15.329], [7.635, 6.83, 13.361], [1.927, 1.439, 15.938], [9.194, 4.677, 17.483], [1.326, 7.722, 16.872], [3.34, 3.496, 13.13], [4.179, 7.56, 20.564], [4.983, 7.487, 13.791], [7.779, 4.697, 15.968], [6.956, 8.198, 16.479], [6.633, 4.523, 17.593], [1.123, 5.0, 16.045], [3.28, 10.348, 16.469], [3.173, 1.423, 16.901], [9.487, 4.214, 20.564], [9.282, 0.343, 20.668], [9.273, 7.663, 17.185], [0.788, 4.368, 12.909], [0.126, 6.061, 17.026], [8.886, 10.105, 17.971], [6.213, 5.736, 15.332], [9.151, 6.069, 15.331], [3.803, 2.777, 17.401], [8.077, 0.686, 19.306], [2.01, 4.202, 14.292], [3.768, 6.93, 14.606], [8.379, 7.92, 15.082], [2.997, 7.915, 17.342], [6.123, 6.193, 13.649], [9.697, 9.128, 15.079], [2.8, 5.894, 14.326], [5.512, 8.76, 15.139], [3.92, 4.1, 16.698]]}, "structure_after_r2SCAN": {"cell_angstrom": [10.5, 10.5, 30.0], "elements": "Si O Si O O Si Si O Si O O O O Si O Si O O O O Si O Si O O Si Si Si O O O O Si O O Si O O O Si O O O Si O Si O O O O O O O Si Si O O O O O O O Si Si Si O Si O O Si O O O Hf O O O Hf Hf O Hf O O O O O O O O O O Hf O O O Hf O O O Hf O O O O O Hf O O O Hf O Hf O Hf Hf O Hf O O O O O Hf Hf O Hf Hf O O O Hf O Hf Hf O O Hf O O O Hf O Hf Hf O O Be O O O O O Nb O O O Be O O O O O Nb O O O Be Nb Nb Be Nb Be Be O O Nb O", "tags": "000011000110111111111010000111101010110101001101010011001110000000001100122111212212122122211111112122112221221221221211122211112212211221222111111111111111111111111111111111111", "positions_angstrom": [[4.75, 7.036, 8.779], [2.42, 5.132, 6.034], [0.911, 1.338, 6.298], [9.968, 1.146, 5.529], [8.221, 0.369, 12.049], [7.432, 5.746, 9.444], [4.015, 5.354, 6.411], [6.361, 6.863, 8.989], [9.177, 10.267, 5.962], [10.354, 8.256, 10.074], [5.515, 0.651, 11.98], [8.077, 5.046, 8.132], [0.078, 4.094, 10.304], [4.172, 0.529, 11.06], [6.862, 4.487, 10.219], [0.304, 8.406, 11.639], [4.112, 7.216, 10.266], [9.877, 7.4, 12.52], [4.53, 0.672, 9.489], [2.252, 8.703, 9.389], [1.446, 4.613, 9.554], [4.184, 5.686, 8.02], [3.014, 8.3, 10.76], [8.884, 2.545, 8.244], [4.571, 6.675, 5.623], [6.017, 2.934, 6.386], [1.333, 4.062, 6.627], [6.956, 1.233, 11.535], [1.832, 7.837, 11.791], [7.158, 9.186, 14.15], [3.68, 9.56, 11.455], [9.097, 10.41, 7.602], [10.208, 3.799, 11.872], [2.568, 8.235, 5.642], [2.975, 1.595, 11.346], [8.727, 3.839, 7.271], [0.162, 9.958, 12.111], [7.018, 1.214, 9.901], [7.56, 3.459, 6.182], [8.672, 6.356, 12.123], [10.188, 4.301, 6.634], [7.13, 2.724, 12.116], [1.618, 2.688, 5.792], [0.97, 7.788, 8.995], [1.273, 6.2, 9.23], [9.742, 0.708, 11.608], [4.386, 8.223, 7.719], [10.109, 2.205, 12.144], [6.209, 0.022, 7.638], [9.851, 0.751, 10.011], [0.701, 8.116, 7.46], [10.209, 9.089, 5.442], [2.579, 4.242, 10.637], [3.406, 3.16, 11.5], [6.171, 10.5, 6.008], [0.667, 1.459, 7.898], [8.319, 6.557, 10.561], [4.903, 3.215, 10.958], [1.641, 10.447, 15.901], [5.818, 1.536, 5.547], [7.659, 10.104, 5.432], [1.819, 3.884, 8.148], [4.148, 8.184, 6.096], [5.887, 1.155, 8.748], [1.2, 8.951, 6.156], [4.926, 4.071, 5.994], [9.696, 1.158, 8.488], [5.078, 9.391, 5.507], [8.973, 4.768, 12.3], [6.207, 3.954, 11.578], [1.77, 10.483, 6.168], [5.759, 2.565, 7.957], [1.066, 9.914, 18.635], [4.347, 2.467, 24.047], [0.347, 9.47, 22.459], [4.353, 4.887, 19.96], [3.443, 9.46, 17.718], [5.313, 9.233, 20.401], [7.013, 7.717, 22.944], [6.753, 0.725, 20.842], [4.35, 5.965, 24.046], [3.204, 0.717, 24.469], [6.87, 2.171, 18.816], [5.646, 7.715, 24.417], [7.968, 3.18, 15.126], [0.349, 5.969, 22.459], [5.598, 9.469, 22.461], [5.982, 6.902, 18.449], [0.394, 4.216, 24.414], [8.123, 2.467, 22.656], [8.126, 5.967, 22.654], [2.771, 6.082, 19.902], [6.827, 7.836, 20.871], [3.278, 6.552, 18.078], [1.524, 2.288, 18.694], [5.95, 6.029, 20.302], [1.614, 2.619, 15.075], [4.23, 0.422, 20.314], [8.454, 4.217, 24.467], [10.058, 6.137, 20.452], [5.595, 2.468, 22.46], [3.206, 7.718, 24.468], [9.317, 2.241, 18.945], [9.424, 8.069, 19.881], [0.344, 2.466, 22.456], [9.599, 2.466, 24.044], [3.203, 4.218, 24.472], [8.109, 6.016, 19.51], [5.645, 4.216, 24.416], [9.602, 9.466, 24.047], [6.697, 9.608, 18.928], [9.598, 5.966, 24.044], [0.397, 0.718, 24.416], [4.946, 5.7, 17.001], [1.762, 4.217, 22.943], [2.876, 9.468, 22.657], [2.781, 0.727, 18.863], [5.598, 5.966, 22.459], [4.17, 7.481, 16.005], [0.702, 5.923, 18.822], [1.644, 4.362, 20.807], [8.456, 0.719, 24.471], [4.349, 9.467, 24.046], [7.012, 0.717, 22.946], [1.388, 7.588, 20.808], [0.312, 9.436, 20.384], [7.78, 7.938, 18.474], [5.869, 5.068, 12.628], [2.873, 2.468, 22.658], [2.876, 5.966, 22.657], [5.455, 2.304, 20.271], [5.646, 0.719, 24.418], [1.762, 0.716, 22.942], [0.255, 9.399, 16.814], [1.534, 0.742, 20.801], [8.124, 9.467, 22.663], [1.764, 7.717, 22.943], [4.149, 2.417, 18.838], [8.455, 7.714, 24.47], [0.396, 7.718, 24.415], [7.012, 4.217, 22.943], [6.736, 4.069, 20.693], [8.111, 3.921, 18.963], [0.468, 2.634, 20.243], [4.429, 10.14, 15.227], [7.634, 6.819, 13.31], [2.005, 1.449, 15.871], [9.236, 4.681, 17.39], [1.376, 7.726, 16.779], [3.402, 3.451, 13.084], [4.223, 7.527, 20.483], [5.037, 7.498, 13.711], [7.821, 4.705, 15.864], [7.007, 8.16, 16.368], [6.685, 4.523, 17.514], [1.163, 5.032, 15.943], [3.345, 10.345, 16.384], [3.259, 1.413, 16.826], [9.554, 4.198, 20.452], [9.345, 0.329, 20.574], [9.322, 7.662, 17.088], [0.843, 4.385, 12.88], [0.169, 6.07, 16.935], [8.942, 10.093, 17.874], [6.215, 5.707, 15.26], [9.202, 6.067, 15.239], [3.834, 2.775, 17.353], [8.124, 0.665, 19.213], [2.1, 4.193, 14.228], [3.837, 6.946, 14.543], [8.439, 7.934, 14.98], [3.049, 7.915, 17.235], [6.138, 6.183, 13.59], [9.769, 9.126, 14.983], [2.915, 5.868, 14.269], [5.57, 8.775, 15.04], [3.968, 4.09, 16.646]]}, "run_times": ["melt and quench of 2 cells with the learned potential PET-MAD, 64 runs (177 atoms): 2,100 to 5,420 s each on 4 vCPUs (AMD EPYC, Intel Xeon).", "r²SCAN relaxation, 127 runs (177 atoms): 115 to 738 s each on 16 vCPUs (AMD EPYC, Intel Xeon).", "HSE06 single point, 4 runs (177 atoms): 435 to 541 s each on 16 vCPUs (AMD EPYC)."]}